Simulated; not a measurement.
{"reaction": "Ti(SiH3)Cl3 → TiCl3 + SiH3", "what": "Loss of SiH3 from trichloro(silyl)titanium as a radical, in the gas", "ligands": {"SiH3": "silyl"}, "about": "Each species is calculated as one uncharged molecule in vacuum, in its lowest form found, whatever its form in a real solid, liquid or vapour. Molecules are chosen to fill series, and some have never been made.", "series": ["Loss of SiH3 from M(SiH3)Cl3 as a radical, in the gas", "Loss of X from TiCl3X as a radical, in the gas", "Loss of SiH3 from Ti(SiH3)Z3 as a radical, in the gas"], "method": {"program": "The DFT code, in Gaussian basis sets, with all electrons and scalar relativity (X2C).", "structures": "Shapes, conformers and spins were searched with the learned potential OrbMol-v2. The lowest few of each spin were then relaxed in PBE0-D3(BJ), which also gave the harmonic vibrations. That used x2c-TZVPPall on C and H, and the energies' basis on other atoms.", "energies": "Single points on those structures, each with a search for lower electronic states, in x2c-TZVPPall (quadruple zeta from K on) with added diffuse functions, and with no counterpoise correction. Open shells are unrestricted, and so is a singlet where that lowers it. Each species has the spin that is lowest in ωB97M-V, which is the main method. ωB97M(2) is a double hybrid. Its second-order term can fail badly for a partly filled d shell, above all in the first row.", "CCSD(T)": "On restricted Hartree–Fock orbitals, in x2c-TZVPPall, plus MP2's change on going to x2c-QZVPPall with added diffuse functions. Hf to Hg instead have cc-pwCVTZ-PP and cc-pwCVQZ-PP, with core potentials. The valence is correlated, with any shells just under it, and the rest is frozen. It isn't extrapolated to a complete basis.", "thermal_terms": "An ideal gas at 1 bar, of rigid rotors with PBE0-D3(BJ)'s unscaled harmonic vibrations. The entropy of modes under about 100 cm⁻¹ is damped by Grimme's formula. Only one conformer counts, so entropies and free energies of floppy molecules are rough. All the methods share these terms, and the spin–orbit shift.", "charges_and_bond_orders": "Intrinsic charges and spin populations come from the DFT code's own form of intrinsic atomic orbitals, and bond orders are Wiberg–Mayer indices in similar orbitals.", "spin_orbit_coupling": "Only degenerate radicals' first-order lowering is counted, from their PBE0 orbitals, or for a free atom from the DFT code's built-in PBE atom."}, "check_against_measurements": "This reaction counts as unchecked, as the check had too few cases like it. On 30 measured transition metals' bond enthalpies (nearly all to F, Cl or methyl, and none of them to Zr or Hf), ωB97M-V is off by a mean of 18 kJ/mol (4.8%), and passes the marks that were set beforehand.", "check_of_the_search": "Of 139 random reactions that were searched again, with 2.5 times the effort and other random starts, 0 of 263 species and 2 of 32 saddles came out over 4 kJ/mol lower. The largest fall in a barrier was 41 kJ/mol (13%). The reaction enthalpies moved by a mean of 0.1 kJ/mol (0.04%). That leaves out 1 whose repeat hadn't ended.", "products_less_reactants": {"enthalpy_at_298_K_kJ_per_mol": {"ωB97M-V": 155.5, "PBE0-D3(BJ)": 158.5, "r²SCAN-D4": 170.7, "ωB97M(2)": 171.8, "CCSD(T)": 173.6}, "agreement": "The 5 values agree on its sign. They span 18 kJ/mol, or 12% of ωB97M-V's.", "its_parts_kJ_per_mol": {"ωB97M-V electronic energy": 163.0, "spin–orbit shift": 0.0, "PBE0-D3(BJ) zero-point energy": -9.3, "heating to 298 K": 1.7}, "PBE0-D3(BJ)_entropy_at_298_K_J_per_mol_K": 157, "ωB97M-V_Gibbs_energy_at_1_bar_kJ_per_mol": {"298 K": 109, "500 K": 76, "700 K": 45}, "D3(BJ)_dispersion's_part_of_PBE0's_value_kJ_per_mol": 12.2}, "the_broken_bond_in_PBE0-D3(BJ)": {"ligand": "SiH3", "distances_Å": {"Ti–Si": 2.555}, "bond_order": 0.93, "relaxed_force_constant_N_per_m": 119, "ligand's_intrinsic_charge_e": -0.1, "ligand's_Bader_charge_e": -0.09, "electronic_energy_to_part_the_unrelaxed_fragments_kJ_per_mol": 173, "their_relaxation_afterwards_kJ_per_mol": {"the rest": -6, "the ligand": -1}}, "ceilings_on_the_rate": {"method": "A rough ceiling, as no path was searched: the equilibrium constant, times the rate at which the two products would rejoin if every collision of hard spheres 5 Å across did so, and at most kT/h. A barrier to rejoining, a change of spin or the need to line up makes the real rate lower, perhaps by powers of ten. It's the forward rate alone, in the high-pressure limit, so a small molecule at a reactor's pressure can be far slower, and a surface far faster. The rates aren't checked against measurements, and an error of 10 kJ/mol changes one 8-fold at 300 °C. The methods share their entropies, whose error can be tenfold too, and isn't in the spread.", "200 °C": {"log10_of_the_rate_per_s": {"ωB97M-V": 1.0, "PBE0-D3(BJ)": 0.7, "r²SCAN-D4": -0.7, "ωB97M(2)": -0.8, "CCSD(T)": -1.0}, "spread_across_methods_in_powers_of_ten": 2.0, "in_ωB97M-V": {"set_by": "the products' parting", "ΔH_kJ_per_mol": 154, "log10_of_the_prefactor_of_exp(−ΔH/RT)_per_s": 17.9}}, "300 °C": {"log10_of_the_rate_per_s": {"ωB97M-V": 3.9, "PBE0-D3(BJ)": 3.7, "r²SCAN-D4": 2.6, "ωB97M(2)": 2.5, "CCSD(T)": 2.3}, "spread_across_methods_in_powers_of_ten": 1.6, "in_ωB97M-V": {"set_by": "the products' parting", "ΔH_kJ_per_mol": 152, "log10_of_the_prefactor_of_exp(−ΔH/RT)_per_s": 17.8}}, "400 °C": {"log10_of_the_rate_per_s": {"ωB97M-V": 6.0, "PBE0-D3(BJ)": 5.8, "r²SCAN-D4": 4.8, "ωB97M(2)": 4.8, "CCSD(T)": 4.6}, "spread_across_methods_in_powers_of_ten": 1.4, "in_ωB97M-V": {"set_by": "the products' parting", "ΔH_kJ_per_mol": 151, "log10_of_the_prefactor_of_exp(−ΔH/RT)_per_s": 17.7}}}, "species": [{"species": "Ti(SiH3)Cl3", "name": "trichloro(silyl)titanium", "formula": "H3Cl3SiTi", "spin": "singlet", "starts_relaxed": {"by the learned potential": 16, "by DFT, until clearly higher": 3}, "in_PBE0-D3(BJ)": {"bonds_to_the_centre": [{"ligand": "SiH3", "count": 1, "distances_Å": {"Ti–Si": 2.555}, "bond_order": 0.93, "relaxed_force_constant_N_per_m": 119, "ligand's_intrinsic_charge_e": -0.1}, {"ligand": "Cl", "count": 3, "distances_Å": {"Ti–Cl": 2.169}, "bond_order": 1.04, "relaxed_force_constant_N_per_m": 259, "ligand's_intrinsic_charge_e": -0.33}], "angles_degrees": {"Cl–Ti–Cl": [118], "Cl–Ti–Si": [99]}, "centre's_charge_e": {"intrinsic": 1.08, "Bader": 1.76}, "dipole_moment_D": 0.1, "highest_filled_level_eV": -7.94, "orbital_gap_eV": 4.64, "zero_point_energy_kJ_per_mol": 74.6, "entropy_at_298_K_J_per_mol_K": 394, "strongest_harmonic_infrared_bands_[cm⁻¹,km/mol]": [[397, 76], [521, 231], [819, 352], [926, 73], [2219, 128]], "atoms_Å": "Ti 0.000 0.000 0.000; Si -0.371 -2.115 -1.386; H -1.554 -2.847 -0.862; H -0.604 -1.739 -2.806; H 0.834 -2.982 -1.291; Cl -1.895 0.989 -0.365; Cl 0.298 -0.910 1.946; Cl 1.748 0.777 -1.021"}}, {"species": "TiCl3", "name": "titanium trichloride", "formula": "Cl3Ti", "spin": "doublet", "⟨S²⟩_in_ωB97M-V": 0.753, "starts_relaxed": {"by the learned potential": 16, "by DFT, until clearly higher": 5}, "in_PBE0-D3(BJ)": {"bonds_to_the_centre": [{"ligand": "Cl", "count": 3, "distances_Å": {"Ti–Cl": 2.19}, "bond_order": 0.99, "relaxed_force_constant_N_per_m": 248, "ligand's_intrinsic_charge_e": -0.4}], "angles_degrees": {"Cl–Ti–Cl": [120]}, "centre's_charge_e": {"intrinsic": 1.18, "Bader": 1.81}, "centre's_intrinsic_spin_population": 1.08, "dipole_moment_D": 0.0, "highest_filled_level_eV": -7.67, "orbital_gap_eV": 4.49, "zero_point_energy_kJ_per_mol": 9.9, "entropy_at_298_K_J_per_mol_K": 333, "strongest_harmonic_infrared_bands_[cm⁻¹,km/mol]": [[503, 340]], "atoms_Å": "Ti 0.000 0.000 0.000; Cl 0.498 -2.129 0.122; Cl -1.982 0.623 -0.694; Cl 1.484 1.506 0.572"}}, {"species": "SiH3", "name": "silyl radical", "formula": "H3Si", "smiles": "[SiH3]", "spin": "doublet", "⟨S²⟩_in_ωB97M-V": 0.751}], "run_times": ["search over shapes, conformers and spins, with the learned potential OrbMol-v2, 3 runs (4 to 8 atoms): 11 to 28 s each on 4 vCPUs (AMD EPYC).", "PBE0-D3(BJ) relaxations and vibrations, in the DFT code, 3 runs (4 to 8 atoms): 9 to 280 s each on 4 vCPUs (AMD EPYC).", "single points in four functionals, with PBE0's charges and bond orders, in the DFT code, 3 runs (4 to 8 atoms): 11 to 99 s each on 4 vCPUs (AMD EPYC).", "CCSD(T) in a triple-zeta basis, and MP2 in a quadruple-zeta one, in the DFT code (8 atoms): 51 s on 16 vCPUs (AMD EPYC).", "CCSD(T) in a triple-zeta basis, and MP2 in a quadruple-zeta one, in the DFT code (4 atoms): 104 s on 8 vCPUs (AMD EPYC).", "CCSD(T) in a triple-zeta basis, and MP2 in a quadruple-zeta one, in the DFT code (4 atoms): 4 s on 4 vCPUs (AMD EPYC).", "PBE0-D3(BJ) single points of the two unrelaxed fragments, in the DFT code (4 atoms): 7 s on 4 vCPUs (AMD EPYC)."]}